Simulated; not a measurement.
{"material": "amorphous Y₂O₃", "defect": "electrons trapped by the film itself, singly and as a closed-shell pair", "method": "These results are calculated by density functional theory, in the hybrid HSE06 unless a key names another functional. The film is modelled by 6 periodic cells, with no surface, which were chosen from 12 for a low energy and a wide gap. First the learned potential PET-MAD-S 1.6 quenched them from the melt at about 600 K/ps, with springs to keep hot anions from pairing. r²SCAN then aged each by keeping whichever of over 100 local disturbances lowered it, and r²SCAN+rVV10 relaxed it to zero stress. Plain r²SCAN then relaxed its atoms once more. Each site is one cell, with the deepest trap that was found in it at each charge. A pair can lie elsewhere than a single carrier, or switch several bonds, so U needn't be one trap's. Our plane-wave PAW DFT code relaxed each charge at fixed volume and spin, first in r²SCAN (500 eV) from distorted starts and from the neighbouring charges' structures, and then in HSE06 (450 eV) from the best of those, at the k-point (¼, ¼, ¼), with Γ too for the band edges. Spin–orbit coupling and zero-point motion are left out. Charged cells have Kumagai and Oba's correction, and vertical levels that of Gake et al., both in our own code, with the film's dielectric constants from perturbation theory in r²SCAN, at Γ in one to three of its cells.", "known_error": "In our tests, mostly on vacancies, H and main-group guests in oxides and nitrides, a site's thermodynamic level in HSE06 moved by 0.05 eV in VASP at the same structures (root mean square), by 0.2 in a cell four times as large, and by 0.2 with 60% more starts, which moved a mean of six sites by 0.1. Most hardly moved, and a few by 1 eV or more. Those starts moved HSE06's vertical levels by 0.4 eV, and formation energies in both HSE06 and r²SCAN by 0.2, apart from two sites in Si₃N₄. Where we compared them, HSE06's gaps of such cells lay from about 1.5 eV under measured ones (SiO₂ and AlN) to about 1 over (Nb₂O₅), so whether a level near an edge is in a real film's gap isn't settled.", "check_against_measurements": "In HSE06, eleven vertical levels in amorphous oxides were 0.9 eV from measured absorption, photoemission and detrapping energies (root mean square), which misses our bar of 0.6, though an absorption also has the attraction that these leave out. The error in a change was 1.2 eV, against 2.1 for predicting none. HSE06's thermodynamic levels in two silicate glasses failed against redox potentials in melts: under 80% of pairs were in order, and changes were worse than predicting none. A melt compensates each charge and these cells don't, and the errors follow the defect's charge, by about 1 eV for each unit.", "definitions": "A level is the Fermi level at which two relaxed charges are equal in energy, whatever barrier lies between them. A vertical level keeps the atoms of its first charge, and has no attraction between electron and hole. Each method's edges are its own highest filled and lowest empty levels of the same cell with nothing added. They can be tail states, and they and the film's own traps can lie on the miscoordinated atoms that a fast quench leaves. U is the level at which a charge gains an electron less that at which it loses one. A carrier counts as spread if under about half of it lies in a sphere of 15 atoms' volume. So small a cell can't hold a shallow, hydrogen-like state. A state with no unpaired electron is spin-restricted. Each method has its own state of each charge, which is the lowest that it found, except that one with a spread carrier has to be 0.7 eV lower to count. Charges that weren't tried can be lower, as the film itself can trap further carriers. A bond is any contact within 0.45 Å of the covalent radii's sum that no third atom bridges at over 80°. An atom's spin or share is that in its Voronoi cell.", "charges_tried": ["0", "−1", "−2"], "site": "3 of 6", "the_host_cells_atoms_by_number_of_bonds_in_r2scan": {"O": {"3": 8, "4": 50, "5": 5}, "Y": {"5": 8, "6": 29, "7": 5}}, "structure_before_relaxing_made_from_the_r2scan_host": {"lattice_angstrom": [[11.461, 0.265, 0.094], [0.265, 11.883, 0.125], [0.094, 0.125, 11.383]], "positions_angstrom": {"O1": [6.71, 1.31, 3.44], "O2": [4.58, 6.41, 10.09], "O3": [4.72, 5.18, 1.33], "O4": [3.62, 2.58, 8.12], "O5": [1.41, 2.02, 0.9], "O6": [9.84, 6.15, 3.15], "O7": [6.94, 0.76, 10.71], "O8": [3.59, 11.79, 5.67], "O9": [6.37, 10.37, 5.08], "O10": [2.15, 11.18, 8.25], "O11": [0.48, 10.54, 5.51], "O12": [2.15, 4.86, 11.24], "O13": [4.15, 1.92, 2.2], "O14": [1.6, 4.61, 2.91], "O15": [4.21, 11.12, 2.87], "O16": [2.88, 2.6, 5.21], "O17": [5.67, 2.54, 5.7], "O18": [8.7, 9.06, 3.64], "O19": [7.42, 6.36, 9.62], "O20": [11.04, 9.71, 8.73], "O21": [11.28, 8.02, 6.42], "O22": [7.31, 3.06, 0.83], "O23": [10.63, 5.05, 0.71], "O24": [3.86, 7.91, 2.62], "O25": [1.41, 9.98, 10.68], "O26": [9.98, 2.4, 0.68], "O27": [8.78, 3.75, 6.61], "O28": [8.49, 0.6, 5.7], "O29": [8.32, 6.71, 6.5], "O30": [1.1, 4.23, 8.65], "O31": [-0.27, 1.74, 9.38], "O32": [0.36, 8.18, 3.08], "O33": [2.91, 9.12, 5.62], "O34": [4.68, 5.31, 4.42], "O35": [1.42, 7.47, 0.61], "O36": [7.16, 11.08, 1.8], "O37": [1.02, 0.93, 3.74], "O38": [6.87, 3.22, 9.31], "O39": [7.2, 8.75, 0.53], "O40": [5.21, 5.1, 7.82], "O41": [10.17, 2.69, 3.69], "O42": [10.24, 11.42, 3.48], "O43": [10.7, 6.84, 9.01], "O44": [4.76, 9.11, 8.6], "O45": [5.89, 11.78, 7.91], "O46": [9.0, 0.25, 9.08], "O47": [8.81, 9.64, 6.3], "O48": [10.35, 11.24, 0.39], "O49": [10.15, 7.96, 0.41], "O50": [6.57, 7.58, 3.22], "O51": [7.8, 4.4, 3.88], "O52": [0.31, 1.78, 6.39], "O53": [4.58, 9.03, 11.45], "O54": [4.51, 3.21, 10.85], "O55": [9.44, 4.22, 9.52], "O56": [1.48, 11.01, 1.97], "O57": [2.05, 7.65, 8.48], "O58": [11.37, 4.82, 5.98], "O59": [4.24, 12.1, 10.81], "O60": [2.87, 5.96, 6.44], "O61": [7.75, 5.72, 1.06], "O62": [5.25, 7.91, 6.1], "O63": [7.92, 9.5, 9.15], "Y64": [11.04, 1.03, 2.0], "Y65": [9.46, 8.31, 7.87], "Y66": [5.46, 9.4, 2.04], "Y67": [8.03, 11.24, 3.84], "Y68": [7.23, 8.31, 5.23], "Y69": [8.01, 11.31, 7.62], "Y70": [7.66, 2.53, 5.04], "Y71": [4.81, 10.2, 6.58], "Y72": [10.77, 3.45, 7.81], "Y73": [10.59, 9.27, 4.7], "Y74": [9.08, 3.98, 2.0], "Y75": [9.42, 5.37, 5.15], "Y76": [1.3, 9.39, 7.14], "Y77": [3.5, 6.97, 0.63], "Y78": [10.61, 0.78, 5.13], "Y79": [6.14, 5.49, 2.93], "Y80": [0.55, 7.94, 10.06], "Y81": [7.42, 4.87, 7.98], "Y82": [0.34, 3.37, 10.84], "Y83": [11.73, 9.68, 1.36], "Y84": [3.05, 3.69, 1.46], "Y85": [4.22, 4.07, 6.13], "Y86": [2.85, 0.4, 1.17], "Y87": [11.43, 11.69, 9.73], "Y88": [4.18, 7.09, 7.9], "Y89": [8.35, 10.78, 11.15], "Y90": [3.31, 4.37, 9.44], "Y91": [0.86, 6.01, 7.26], "Y92": [8.53, 7.68, 1.98], "Y93": [6.23, 4.71, 11.03], "Y94": [2.33, 1.22, 7.0], "Y95": [0.31, 6.13, 2.0], "Y96": [6.3, 8.26, 10.08], "Y97": [3.45, 10.3, 9.93], "Y98": [6.14, 1.29, 1.32], "Y99": [5.28, 1.55, 9.31], "Y100": [0.92, 3.1, 4.39], "Y101": [3.65, 7.23, 4.65], "Y102": [4.55, 1.22, 4.29], "Y103": [9.39, 6.13, 10.63], "Y104": [8.68, 2.21, 10.31], "Y105": [2.3, 10.75, 4.1]}}, "gap_in_hse06_ev": 5.29, "gap_in_r2scan_ev": 4.3, "levels": [{"charges": "0/−1", "above_valence_edge_in_hse06_ev": 4.91, "below_conduction_edge_in_hse06_ev": 0.38, "above_valence_edge_in_r2scan_ev": 4.12}, {"charges": "−1/−2", "above_valence_edge_in_hse06_ev": 5.24, "below_conduction_edge_in_hse06_ev": 0.06, "above_valence_edge_in_r2scan_ev": 4.37}, {"charges": "0/−2", "above_valence_edge_in_hse06_ev": 5.07, "below_conduction_edge_in_hse06_ev": 0.22, "above_valence_edge_in_r2scan_ev": 4.25}], "vertical_levels": [{"from_charge": "−1", "to_charge": "0", "above_valence_edge_in_hse06_ev": 3.69, "below_conduction_edge_in_hse06_ev": 1.61}, {"from_charge": "−2", "to_charge": "−1", "above_valence_edge_in_hse06_ev": 4.24, "below_conduction_edge_in_hse06_ev": 1.05}], "u_by_charge_in_hse06_ev": {"−1": 0.32}, "states_in_hse06": [{"charge": "0", "unpaired_electrons": 0, "lowest_of_the_charges_tried_at_fermi_levels": "below 4.91 eV", "unpaired_electrons_tried_in_either_method": [0], "starts": {"HSE06": 1, "r²SCAN": 3}, "largest_force_ev_per_angstrom": 0.029}, {"charge": "−1", "unpaired_electrons": 1, "carriers": "bound", "lowest_of_the_charges_tried_at_fermi_levels": "above 4.91 eV and below 5.24 eV", "correction_included_in_hse06_ev": 0.1, "atoms_with_most_spin": [{"atom": "Y90", "spin": 0.34, "bonds": "O at 2.17, O at 2.22, O at 2.27, O at 2.27, O at 2.71, O at 2.93 Å"}, {"atom": "Y88", "spin": 0.18, "bonds": "O at 2.22, O at 2.26, O at 2.29, O at 2.32, O at 2.34, O at 2.35 Å"}, {"atom": "Y91", "spin": 0.1, "bonds": "O at 2.16, O at 2.24, O at 2.29, O at 2.33, O at 2.41, O at 2.42 Å"}], "other_minima": [{"uncorrected_energy_over_this_in_hse06_ev": 0.31, "unpaired_electrons": 1}], "unpaired_electrons_tried_in_either_method": [1], "starts": {"HSE06": 6, "r²SCAN": 14}, "largest_force_ev_per_angstrom": 0.026, "relaxed_positions_of_atoms_that_moved_over_0.15_angstrom": {"O40": [5.34, 5.16, 7.68], "O57": [2.06, 7.8, 8.47], "O60": [2.84, 6.08, 6.26], "Y90": [3.18, 4.27, 9.45]}}, {"charge": "−2", "unpaired_electrons": 0, "carriers": "bound", "lowest_of_the_charges_tried_at_fermi_levels": "above 5.24 eV", "correction_included_in_hse06_ev": 0.38, "trapped_pairs": [{"what": "a pair of electrons", "mainly_on": [{"atom": "Y75", "share": 0.19, "bonds": "O at 2.16, O at 2.28, O at 2.29, O at 2.33, O at 2.33 Å"}, {"atom": "Y68", "share": 0.17, "bonds": "O at 2.19, O at 2.29, O at 2.29, O at 2.35, O at 2.37, O at 2.40 Å"}, {"atom": "Y92", "share": 0.14, "bonds": "O at 2.15, O at 2.34, O at 2.37, O at 2.40, O at 2.44, O at 2.63 Å"}, {"atom": "Y79", "share": 0.11, "bonds": "O at 2.11, O at 2.19, O at 2.23, O at 2.28, O at 2.39 Å"}]}], "unpaired_electrons_tried_in_either_method": [0], "starts": {"HSE06": 1, "r²SCAN": 18}, "largest_force_ev_per_angstrom": 0.018, "relaxed_positions_of_atoms_that_moved_over_0.15_angstrom": {"O3": [4.76, 5.32, 1.41], "O6": [10.12, 5.59, 3.08], "O9": [6.45, 10.51, 5.31], "O11": [0.49, 10.44, 5.37], "O18": [8.45, 9.2, 3.55], "O23": [10.62, 4.88, 0.56], "O24": [3.42, 8.25, 2.67], "O26": [9.97, 2.24, 0.57], "O29": [8.26, 6.7, 6.75], "O31": [-0.07, 1.67, 9.2], "O32": [-0.39, 7.95, 2.76], "O41": [10.24, 2.48, 3.56], "O48": [10.35, 11.08, 0.37], "O49": [10.19, 7.77, 0.23], "O50": [5.96, 7.79, 3.43], "O51": [7.83, 4.24, 3.83], "O60": [2.9, 6.06, 6.33], "O62": [5.32, 7.98, 6.26], "Y73": [10.44, 9.24, 4.65], "Y75": [9.3, 5.46, 5.08], "Y77": [3.53, 7.11, 0.74], "Y79": [6.35, 5.63, 3.02], "Y82": [0.35, 3.23, 10.75], "Y92": [8.81, 7.65, 2.11], "Y95": [0.33, 5.91, 1.8], "Y101": [3.93, 7.36, 4.58]}}]}